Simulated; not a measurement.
{"formula": "BaFeN3", "space_group": "Cmcm", "property": "altermagnetism and spin splitting", "method": {"name": "r²SCAN", "program": "dft", "known_error": "Its classing of a given order agreed with a second analysis for all 137 antiferromagnets in our tests, so it is as sure as the calculated order and structure."}, "notes": ["In the calculated order, spins are opposed in all of the Fe–Fe pairs at 3.63 Å and in none at 4.16 Å. The real crystal's pattern can be another.", "The remaining notes are on the crystal's structure and ground state.", "r²SCAN can choose the wrong magnetic order, or give one to a crystal that really has none."], "caution": "The crystal's structure or ground state is in some doubt; see the notes after the results.", "values": {"is_altermagnet": false, "largest_spin_moment_within_a_sphere_μB": 2.45}, "structure": {"cell": {"a": 4.163, "b": 12.613, "c": 5.78}, "sites": [["Ba", "4c", 0, 0.3789, 0.25], ["Fe", "4c", 0, 0.0868, 0.25], ["N", "4a", 0, 0, 0], ["N", "8g", 0.1478, 0.6785, 0.25]], "relaxed_in": "r²SCAN", "starting_structure": "a calculated one from the Alexandria database"}, "ground_state": {"method": "r²SCAN", "program": "dft", "energy_above_hull_meV_per_atom": 0, "magnetic_order": "antiferromagnetic"}, "notes_on_the_results": {"notes": ["It isn't an altermagnet, since an inversion takes one spin's atoms to the other's, which makes the two spins' bands the same at every k-point. None of the orders that were searched is one.", "The remaining notes are on the crystal's structure and ground state.", "Without a U, the gap in r²SCAN of a compound with moments on an open d shell can be several times too narrow."]}}